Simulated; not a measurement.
{"formula": "NiMnO2(OH)", "space_group": "Cmc2_1", "property": "piezoelectric response", "method": {"name": "r²SCAN+U (U = 2.4 eV on Ni and 1.7 eV on Mn), from the Berry phases and stresses of strained cells, the Born charges and the vibrations at Γ, at 0 K, with those charges from Berry phases, and with the electronic permittivity in HSE06, in its magnetic order and averaged over that order's domains", "program": "dft", "known_error": "In our tests of r²SCAN on three crystals like wurtzite, d₃₃ was 2 to 20% from the measured one, and a soft crystal's coefficients, or those whose electrons' and atoms' parts largely cancel, can be much further off; none of those tests was on a magnet."}, "notes": ["Perturbation theory here doesn't take r²SCAN with spin, so the electronic permittivity, on which k² and g rest in part, is HSE06's. In our tests HSE06's electronic permittivity was 5% below the measured one in MnO, and 7 to 25% below PBEsol+U's in four oxides. The H nuclei's zero-point motion is left out, and can change the response greatly where a hydrogen bond is short or a group of atoms turns easily.", "The coefficients are the independent ones of one structural domain, in Voigt's notation, with x along a and y in the plane of a and b. e is for a held strain, and d for a free crystal. Both change sign in the inverted crystal.", "The remaining notes are on the crystal's structure and ground state.", "In our tests on oxides, the gap in r²SCAN with a U missed measured ones by 0.5 eV on average, and was about as often too wide as too narrow.", "r²SCAN+U can choose the wrong magnetic order, or give one to a crystal that really has none."], "caution": "The crystal's structure or ground state is in some doubt; see the notes after the results.", "structure": {"cell": {"a": 2.866, "b": 14.623, "c": 5.281}, "sites": [["Ni", "4a", 0, 0.0015, 0], ["Mn", "4a", 0, 0.3058, 0.2631], ["O", "4a", 0, 0.1059, 0.7443], ["O", "4a", 0, 0.2735, 0.8611], ["O", "4a", 0, 0.4481, 0.7519], ["H", "4a", 0, 0.38, 0.7771]], "relaxed_in": "r²SCAN+U (U = 2.4 eV on Ni and 1.7 eV on Mn)", "starting_structure": "a calculated one from the Materials Cloud three-dimensional crystals database, as copied in the data set Massive Atomic Diversity"}, "values": {"largest_longitudinal_e_C_per_m2": 0.45, "largest_longitudinal_d_pC_per_N": 3.3, "largest_shear_d_pC_per_N": 4.1, "size_of_hydrostatic_d_pC_per_N": 1.0, "largest_longitudinal_g_mV_m_per_N": 41.3, "largest_thickness_coupling_k2_percent": 1.3, "largest_shear_thickness_coupling_k2_percent": 1.6, "largest_clamped_film_e31f_C_per_m2": 0.45, "largest_harvesting_figure_GPa": 2.6, "e_C_per_m2": {"e15": 0.04, "e24": 0.06, "e31": 0.06, "e32": 0.24, "e33": -0.45}, "d_pC_per_N": {"d15": 0.7, "d24": 1.0, "d31": 0.5, "d32": 1.8, "d33": -3.3}, "elastic_constants_GPa": {"C11": 337, "C12": 86.5, "C13": 79.9, "C22": 282, "C23": 94.9, "C33": 201, "C44": 54.8, "C55": 57.8, "C66": 64.3}}, "ground_state": {"method": "r²SCAN+U", "program": "dft", "energy_above_hull_meV_per_atom": 0, "magnetic_order": "antiferromagnetic"}, "notes_on_the_results": {"notes": ["The longitudinal e is largest in size along c, at −0.45 C/m². Of that, +0.29 comes from the electrons with the atoms held, and −0.74 from the atoms' shifts, to which the vibration at 269 cm⁻¹ (53% O and 42% Mn, by kinetic energy) gives −0.47.", "A plate's most nearly longitudinal thickness vibration has a coupling k² of up to 1.3%, with the plate's normal along c. Along it, the static permittivity with the cell held is 8.7, and the stiffness against stretching is 201 GPa. A shear thickness vibration's k² is up to 1.6%, with the normal along (x, y, z) = (0.00, 0.54, 0.84). Its motion is along (x, y, z) = (0.00, 0.80, −0.60), with an e of 0.29 C/m² in size and a stiffness at zero field of 69.0 GPa. The static permittivity along that normal is 8.5.", "In a film that its substrate holds in the plane, the transverse coefficient e₃₁,f, which is the charge on its faces for a stretch in the plane, is up to 0.45 C/m² in size, with the film's normal along c. With that normal, e₃₁,f is +0.45 C/m² for a stretch along (x, y, z) = (0.00, 1.00, 0.00), against +0.24 for one across that. Of the +0.45, −0.17 comes from the electrons with the atoms held, and +0.62 from the atoms' shifts, to which the vibration at 269 cm⁻¹ (53% O and 42% Mn, by kinetic energy) gives +0.54. The harvesting figure e₃₁,f²/ε is up to 2.6 GPa, with the normal along c, where the film's relative permittivity is 8.8.", "In size, the largest longitudinal d is 3.3 pC/N, along c. The largest voltage coefficient g of a plate with electrodes on its faces, which is d over the free crystal's permittivity, both along its normal, is 41.3 mV m/N, along c. The largest shear coefficient of any cut is 4.1 pC/N in size, with the field along (x, y, z) = (0.00, 0.55, 0.83), and the shear in a plane that contains the field. The hydrostatic coefficient, which is the polarisation that an equal pressure on all sides gives, is 1.0 pC/N in size. For a field along the polar axis, in whichever sense gives the larger result, the least of the three principal strain coefficients is −1.8 pC/N.", "For comparison, the crystal was relaxed again and calculated wholly in PBEsol, with a U of 3.9 eV on Mn and 6.2 eV on Ni. Its volume there is 0.3% smaller. Its gap on the k-mesh is then 2.10 eV. That gives a largest longitudinal e of 0.41 C/m² and d of 3.4 pC/N. That relaxation, and any run in PBEsol with phonons or Berry phases, count in this record's times, but not in its values.", "The remaining notes are on the crystal's structure and ground state.", "In its magnetic order, a distortion shifts atoms by up to 0.01 Å, which is averaged out in the structure that is given."]}, "run_times": {"this_property": ["r²SCAN+U finite-difference Γ-point phonons with their ground state (24 atoms, 72 k-points, spin-polarised): 16 min on 16 vCPUs (Intel Xeon).", "r²SCAN+U single point with Berry-phase polarisation, 46 runs (24 atoms, spin-polarised): from 18 s (100 k-points) to 94 s (120 k-points) on 16 vCPUs, summing to 41 min.", "HSE06 single point (24 atoms, 24 k-points, spin-polarised): 4.7 min on 16 vCPUs (Intel Xeon).", "HSE06 DFPT permittivity and Born charges with their ground state (24 atoms, 24 k-points, further k-points of its own for the field's response, spin-polarised): 5.1 min on 32 vCPUs (Intel Xeon).", "PBEsol+U single point, 4 runs (24 atoms, spin-polarised): from 12 s (24 k-points, light settings) to 24 s (48 k-points) on 4 vCPUs (AMD EPYC), summing to 72 s.", "PBEsol+U single point (24 atoms, 180 k-points, spin-polarised): 24 s on 16 vCPUs (AMD EPYC).", "PBEsol+U search for the lowest filling of the orbitals, 2 runs (24 atoms, 12 k-points, spin-polarised, light settings): 14 to 16 s each on 4 vCPUs (AMD EPYC).", "PBEsol+U relaxation (24 atoms, 48 k-points, spin-polarised, 7 steps): 18 s on 16 vCPUs (AMD EPYC).", "PBEsol+U single point with band energies, 2 runs (24 atoms, 180 k-points, spin-polarised): 31 s (bands at 24 k-points) and 41 s (bands at 101 k-points) on 16 vCPUs (AMD EPYC).", "PBEsol+U DFPT Γ-point phonons, permittivity and Born charges with their ground state (24 atoms, 72 k-points, further k-points of its own for the field's response, spin-polarised): 8.2 min on 16 vCPUs (Intel Xeon).", "PBEsol+U single point with Berry-phase polarisation, 9 runs (24 atoms, 100 k-points, spin-polarised): 24 to 57 s each on 16 vCPUs (Intel Xeon), summing to 5.0 min.", "Together these used 23 vCPU-hours."]}}